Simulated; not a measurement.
{"series": "on bare Co(0001): first L is adsorbed alone; and in this step it breaks at its C–H bond", "what_changes": "the ligand L", "about": "These values are gathered from the members' own records, and the series may have further members that aren't given here. A pair of members is compared in the methods that have both. The methods disagree on it if two put it in opposite orders, each by more than any stated margin, and it's otherwise too close to tell if one is within that margin. Signs are counted likewise. A percentage is null where the mean size is within the margin. Agreement between methods doesn't show that they're right.", "quantities": [{"quantity": "the barrier from the lowest earlier minimum on the surface to the saddle, in eV", "methods_and_checks": ["Plane-wave PAW DFT on slabs in the DFT code, with no zero-point terms. A learned potential proposed the structures, r²SCAN+rVV10 converged them, and any other method is a single point on those. This sort of step passed our check against measurements. Against 3 measured barriers to breaking a C–H bond of an alkyl or of formate, on Cu and Al, with zero-point terms added, r²SCAN+rVV10 was off by 0.17 eV on average (16% of their mean size), and too low in each. On the same structures the error was 0.20 eV (19%) in rev-vdW-DF2, 0.23 eV (22%) in RPBE. Of 2 differences over 0.3 eV between those cases, r²SCAN+rVV10 had the right sign in 2, and was off by 0.21 eV (30%) on average. One reference rests on a desorption peak with an assumed prefactor, and no other bond or metal was checked. The methods' agreement is therefore also counted without them."], "members": [{"member": "NMe₂", "r²SCAN+rVV10": 0.68, "rev-vdW-DF2": 0.74, "RPBE": 0.83}, {"member": "OMe", "r²SCAN+rVV10": 0.93, "rev-vdW-DF2": 0.93, "RPBE": 1.07}], "agreement": {"margin": 0.03, "rev-vdW-DF2 against r²SCAN+rVV10": {"on_each_member's_sign": {"agree": 2, "disagree": 0}, "on_each_pair's_order": {"agree": 1, "disagree": 0}, "mean_difference": 0.03, "mean_absolute_difference_as_percent_of_the_mean_size": 3.7, "mean_absolute_difference_in_changes_between_members_as_percent_of_their_mean_size": 24.0}, "RPBE against r²SCAN+rVV10": {"on_each_member's_sign": {"agree": 2, "disagree": 0}, "on_each_pair's_order": {"agree": 1, "disagree": 0}, "mean_difference": 0.145, "mean_absolute_difference_as_percent_of_the_mean_size": 18.0, "mean_absolute_difference_in_changes_between_members_as_percent_of_their_mean_size": 4.0}}}, {"quantity": "the largest rise on the whole way from the reactants to the products, any desorption included, in eV", "methods_and_checks": ["Plane-wave PAW DFT on slabs in the DFT code, with no zero-point terms. A learned potential proposed the structures, r²SCAN+rVV10 converged them, and any other method is a single point on those. This sort of step passed our check against measurements. Against 3 measured barriers to breaking a C–H bond of an alkyl or of formate, on Cu and Al, with zero-point terms added, r²SCAN+rVV10 was off by 0.17 eV on average (16% of their mean size), and too low in each. On the same structures the error was 0.20 eV (19%) in rev-vdW-DF2, 0.23 eV (22%) in RPBE. Of 2 differences over 0.3 eV between those cases, r²SCAN+rVV10 had the right sign in 2, and was off by 0.21 eV (30%) on average. One reference rests on a desorption peak with an assumed prefactor, and no other bond or metal was checked. The methods' agreement is therefore also counted without them."], "members": [{"member": "NMe₂", "r²SCAN+rVV10": 0.68, "rev-vdW-DF2": 0.74, "RPBE": 0.83}, {"member": "OMe", "r²SCAN+rVV10": 0.93, "rev-vdW-DF2": 0.93, "RPBE": 1.07}], "agreement": {"margin": 0.03, "rev-vdW-DF2 against r²SCAN+rVV10": {"on_each_member's_sign": {"agree": 2, "disagree": 0}, "on_each_pair's_order": {"agree": 1, "disagree": 0}, "mean_difference": 0.03, "mean_absolute_difference_as_percent_of_the_mean_size": 3.7, "mean_absolute_difference_in_changes_between_members_as_percent_of_their_mean_size": 24.0}, "RPBE against r²SCAN+rVV10": {"on_each_member's_sign": {"agree": 2, "disagree": 0}, "on_each_pair's_order": {"agree": 1, "disagree": 0}, "mean_difference": 0.145, "mean_absolute_difference_as_percent_of_the_mean_size": 18.0, "mean_absolute_difference_in_changes_between_members_as_percent_of_their_mean_size": 4.0}}}, {"quantity": "the reaction energy, in eV", "methods_and_checks": ["Plane-wave PAW DFT on slabs in the DFT code, with no zero-point terms. A learned potential proposed the structures, r²SCAN+rVV10 converged them, and any other method is a single point on those. This sort of step passed our check against measurements. Against 3 measured barriers to breaking a C–H bond of an alkyl or of formate, on Cu and Al, with zero-point terms added, r²SCAN+rVV10 was off by 0.17 eV on average (16% of their mean size), and too low in each. On the same structures the error was 0.20 eV (19%) in rev-vdW-DF2, 0.23 eV (22%) in RPBE. Of 2 differences over 0.3 eV between those cases, r²SCAN+rVV10 had the right sign in 2, and was off by 0.21 eV (30%) on average. One reference rests on a desorption peak with an assumed prefactor, and no other bond or metal was checked. The methods' agreement is therefore also counted without them."], "members": [{"member": "NMe₂", "r²SCAN+rVV10": -0.23, "rev-vdW-DF2": -0.18, "RPBE": -0.01}, {"member": "OMe", "r²SCAN+rVV10": 0.45, "rev-vdW-DF2": 0.47, "RPBE": 0.64}], "agreement": {"margin": 0.03, "rev-vdW-DF2 against r²SCAN+rVV10": {"on_each_member's_sign": {"agree": 2, "disagree": 0}, "on_each_pair's_order": {"agree": 1, "disagree": 0}, "mean_difference": 0.035, "mean_absolute_difference_as_percent_of_the_mean_size": 10.3, "mean_absolute_difference_in_changes_between_members_as_percent_of_their_mean_size": 4.4}, "RPBE against r²SCAN+rVV10": {"on_each_member's_sign": {"agree": 1, "disagree": 0, "too_close_to_tell": 1}, "on_each_pair's_order": {"agree": 1, "disagree": 0}, "mean_difference": 0.205, "mean_absolute_difference_as_percent_of_the_mean_size": 60.3, "mean_absolute_difference_in_changes_between_members_as_percent_of_their_mean_size": 4.4}}}]}